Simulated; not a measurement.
{"formula": "C5H6MnN2O6", "space_group": "P2_1/c", "property": "altermagnetism and spin splitting", "method": {"name": "r²SCAN+U+rVV10 (U = 1.7 eV on Mn)", "program": "dft", "known_error": "Its classing of a given order agreed with a second analysis for all 137 antiferromagnets in our tests, so it is as sure as the calculated order and structure."}, "notes": ["These values belong to the calculated collinear order, which may well not be the real one, and another order would have others.", "The remaining notes are on the crystal's structure and ground state.", "In our tests on oxides of divalent Mn or Ni, the gap in r²SCAN with a U was mostly too narrow, by up to 1.8 eV.", "r²SCAN+U+rVV10 can choose the wrong magnetic order, or give one to a crystal that really has none."], "caution": "Some of these results are doubtful; see the notes after them.", "values": {"is_altermagnet": false, "largest_spin_moment_within_a_sphere_μB": 4.24, "best_other_order_less_best_altermagnet_meV_per_magnetic_atom": -0.1}, "structure": {"cell": {"a": 6.304, "b": 6.07, "c": 19.843, "beta": 91.52}, "sites": [["Mn", "4e", 0.0769, 0.1604, 0.2993], ["C", "4e", 0.1014, 0.6482, 0.3473], ["C", "4e", 0.1763, 0.5136, 0.4052], ["C", "4e", 0.2167, 0.5611, 0.4733], ["C", "4e", 0.2853, 0.1372, 1.001], ["C", "4e", 0.3473, 0.21, 0.0701], ["O", "4e", 0.0514, 0.5393, 0.2941], ["O", "4e", 0.0939, 0.6476, 0.8533], ["O", "4e", 0.2572, 0.6809, 0.1683], ["O", "4e", 0.3369, 0.0733, 0.1174], ["O", "4e", 0.3731, 0.1782, 0.2488], ["O", "4e", 0.4036, 0.0917, 0.5759], ["N", "4e", 0.2185, 0.1988, 0.8923], ["N", "4e", 0.2826, 0.2137, 0.4503], ["H", "4e", 0.1966, 0.7151, 0.4995], ["H", "4e", 0.2846, 0.6813, 0.6437], ["H", "4e", 0.3068, 0.5623, 0.1381], ["H", "4e", 0.3518, 0.0613, 0.4508], ["H", "4e", 0.3832, 0.1483, 0.2002], ["H", "4e", 0.5138, 0.1743, 0.2707]], "relaxed_in": "r²SCAN+U+rVV10 (U = 1.7 eV on Mn)", "starting_structure": "a measured one from the Crystallography Open Database"}, "ground_state": {"method": "r²SCAN+U+rVV10", "program": "dft", "energy_above_hull_meV_per_atom": 146, "magnetic_order": "antiferromagnetic"}, "notes_on_the_results": {"notes": ["In the calculated order, spins are opposed in all of the Mn–Mn pairs at 3.72 Å. The real crystal's pattern can be another.", "It isn't an altermagnet, since an inversion takes one spin's atoms to the other's, which makes the two spins' bands the same at every k-point. Of the orders that were searched, the best altermagnet lies within 0.5 meV per Mn of it, which is too close to rank. That compares the best order of each sort on the structure and k-points of the search's rougher runs, and so leaves out what each gains by relaxing. The two oppose about the same shares of the near pairs of spins, so a list of orders by those shares may show them as one."]}}